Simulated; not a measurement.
{"formula": "MgZnIn2", "space_group": "R-3m", "property": "plasma frequency and Fermi velocity", "method": {"name": "r²SCAN", "program": "The DFT code and BoltzTraP2 26.3.1", "known_error": "In our tests on 28 metals, its plasma frequencies missed the measured ones by 13% in the median and were mostly too high, most of all in the magnets Fe and FeSn, at 1.7 and 2.6 times the measured."}, "notes": ["BoltzTraP2 interpolated the bands from 256 irreducible k-points. The sums over the Fermi surface are at 300 K, without spin–orbit coupling. The plasma frequency is Drude's, unscreened. All electrons are taken to have one mean free path λ, which isn't calculated. Correlations that make electrons heavier are left out."], "structure": {"cell": {"a": 3.371, "c": 26.747}, "sites": [["Mg", "3a", 0, 0, 0], ["Zn", "3b", 0, 0, 0.5], ["In", "6c", 0, 0, 0.2447]], "relaxed_in": "r²SCAN", "starting_structure": "a calculated one from the Alexandria database"}, "values": {"plasma_frequency_eV": 7.66, "rms_fermi_velocity_1e5_m_per_s": 12.7, "resistivity_times_mean_free_path_1e-16_ohm_m2": 11.2, "lowest_plasma_frequency_eV": 6.01, "highest_plasma_frequency_eV": 8.37, "resistivity_times_mean_free_path_along_best_axis_1e-16_ohm_m2": 9.59, "resistivity_times_mean_free_path_along_worst_axis_1e-16_ohm_m2": 16.5}, "ground_state": {"method": "r²SCAN", "program": "dft", "energy_above_hull_meV_per_atom": 101, "magnetic_order": "none"}, "notes_on_the_results": {"notes": ["The plasma frequency is 8.37 eV in the ab plane and 6.01 along c, with a root mean square of 7.66. On their own k-mesh, these sums have 0.31 states per eV and atom at the Fermi level.", "The resistivity times λ is 9.59 × 10⁻¹⁶ Ω m² in the ab plane and 16.5 along c, with a harmonic mean of 11.2."]}, "run_times": {"this_property": ["r²SCAN single point with band energies, 3 runs (4 atoms, 675 k-points): from 11 s (bands at 111 k-points) to 13 s (bands at 320 k-points) on 4 vCPUs (AMD EPYC), summing to 36 s.", "BoltzTraP2, band interpolation and Boltzmann transport, 2 runs (4 atoms, 5 bands): 10 s (256 irreducible k-points) and 11 s (111 irreducible k-points) on 4 vCPUs (AMD EPYC).", "Together these used 3.8 vCPU-minutes."]}}